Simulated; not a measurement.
{"material": "amorphous SiO₂/largely crystalline HfO₂ with an oxide layer of 75% Ac and 25% Pm", "family": "dipole layers between amorphous silica and largely crystalline hafnia", "design": {"dopant": "Ac", "codopant": "Pm", "share": 25}, "added_cations_1e14_per_cm2": {"Ac": 5.44, "Pm": 1.81}, "method": "Learned potentials made this structure. NEP89 quenched the two films, and PET-MAD relaxed them, and then, with every mass set to 25 u, melted the middle of the stack at 5000 K, held it at 3200 K for 4.5 ps, cooled it to 1400 K in 9 ps and then to 100 K, and relaxed it. r²SCAN in our DFT code at 500 eV (PAW, Γ point, dipole correction) then relaxed it for up to 12 steps, towards 0.12 eV/Å. Atoms tagged 0 stayed where the potentials put them, and those tagged 2 moved as one body. The undoped stacks' and crystalline oxides' values were calculated beforehand in our DFT code, with the same PAW files. A threshold shift is the vacuum step of a blank, which is the same stack with a layer of HfO₂, less this stack's. The learned potential is poor for open 4f shells, so it melted La in place of Pm, and only the DFT relaxation tells the two apart. There Pm is trivalent, with its 4f electrons held in the core, so their levels are left out of the gap.", "check_against_measurements": "This method missed its check: for six elements, differences between mean shifts were 0.32 V off, where 0.25 was allowed and predicting no change gives 0.44. That supports a large change's direction, and not its size. The other quantities are unchecked. No measured shift was compared for Ac. No measured shift was compared for Pm.", "limits": "There is no silicon channel, gate metal or fixed charge, and the layer was put at the interface by hand. The potentials have no explicit long-range electrostatics. PET-MAD's energies favour large dipoles more than r²SCAN's do, so it probably exaggerates differences between layers. The slab's free faces can set its gap. The melt's height is fixed by an assumed volume for each oxide, which the added thickness mostly repeats.", "note": "This is one small glass. Its step scatters from glass to glass by 0.6 to 1.2 V, depending on the layer, so only the mean of many is a prediction. A state's shares are as our DFT code divides it among the atoms, and another division would give other shares.", "caution": "Some of these results are doubtful; see the notes after them.", "zero_of_the_shifts": "The blank only adds HfO₂ to HfO₂, which should shift nothing, yet its vacuum step lies 0.26 ± 0.05 V from that of the stack with no layer, for an unknown cause. So the zero of these shifts is unsure by about that much, and those from the blank were mostly more negative than the measured ones.", "threshold_shift_of_all_cells_V": {"mean": -0.536, "standard_error": 0.059, "cells": 127, "mean_from_the_stack_with_no_layer": -0.267}, "r2SCAN": {"vacuum_step_hafnia_less_silica_eV": -1.457, "slab_gap_eV": 3.947, "highest_filled_state_shares": {"Si": 0.0, "O": 0.95, "Hf": 0.03, "Ac": 0.01, "Pm": 0.01}, "lowest_empty_state_shares": {"Si": 0.0, "O": 0.45, "Hf": 0.54, "Ac": 0.01, "Pm": 0.0}, "threshold_shift_V": -0.087, "largest_force_left_eV_per_angstrom": 0.052, "dopants": {"Ac": {"effective_coordination_number": 5.68, "oxygen_bond_angstrom": 2.512, "share_of_its_oxygens_on_Si": 0.32, "share_of_its_oxygens_on_Hf": 0.71}, "Pm": {"effective_coordination_number": 5.39, "oxygen_bond_angstrom": 2.362, "share_of_its_oxygens_on_Si": 0.8, "share_of_its_oxygens_on_Hf": 0.4}}, "Si_O_Si_bridges": 42, "oxygens_on_one_Si": 12, "O_O_bonds": 0}, "structure_from_the_learned_potentials": {"cell_angstrom": [10.5, 10.5, 30.0], "elements": "Si O Si Si Si O O O O Si O O Si O O O O O Si O O Si O O Si Si O Si O Si O O O O Si O O Si O Si O O O Si Si O Si Si Si O Si O O O Si O O O O O O O O Si O O O O O Si O O Hf O Hf O O O O O O Hf O O O Hf Hf O Hf O O Hf Hf Hf O O Hf O Hf O O Hf Hf Hf O Hf O O O Hf O O Hf Hf Hf O O O O O O Hf O O Hf O O O O O O O O O O Hf O O Hf Hf O O O O Ac O Ac Ac O O O Ac O O O Pm O O O O O Pm Ac Ac", "tags": "00001001110001000001110011011001110110111000011011000011100110111100100022121212221221212222211121112112212222112212212112211122222111111211111111111111111111111111", "positions_angstrom": [[8.664, 9.329, 6.398], [10.185, 8.838, 6.337], [7.684, 6.596, 6.251], [7.259, 2.282, 8.677], [5.07, 9.074, 11.935], [2.057, 10.131, 6.319], [5.978, 1.662, 7.883], [2.655, 5.862, 11.764], [4.482, 7.533, 12.024], [2.804, 2.374, 9.229], [9.453, 3.037, 5.404], [3.985, 9.291, 7.794], [4.941, 5.082, 6.424], [10.214, 0.155, 9.413], [10.035, 4.465, 7.653], [1.264, 8.725, 8.382], [8.048, 9.364, 7.918], [1.68, 3.224, 8.45], [7.469, 8.053, 8.717], [9.286, 1.458, 17.516], [3.487, 7.368, 9.593], [0.75, 10.397, 12.45], [6.226, 5.941, 5.908], [8.746, 0.332, 5.787], [5.241, 4.367, 9.339], [3.817, 6.508, 10.912], [8.416, 2.32, 7.561], [9.403, 1.132, 10.44], [4.171, 3.182, 9.446], [5.539, 1.998, 6.337], [4.389, 0.881, 6.067], [8.858, 7.436, 12.883], [10.262, 7.985, 10.317], [7.863, 1.339, 9.902], [3.386, 0.126, 7.108], [2.341, 1.967, 10.715], [0.508, 4.944, 10.122], [2.026, 5.938, 6.271], [9.781, 0.486, 11.917], [1.896, 5.853, 15.447], [6.732, 3.702, 9.313], [6.88, 1.986, 5.414], [7.811, 8.13, 5.649], [4.512, 8.522, 9.095], [0.859, 4.606, 8.567], [9.902, 2.677, 10.558], [2.285, 2.43, 12.258], [1.22, 8.806, 6.761], [10.472, 3.968, 11.327], [4.965, 5.36, 10.611], [9.922, 4.499, 6.024], [8.8, 5.603, 5.629], [1.813, 5.718, 7.872], [5.887, 7.891, 8.576], [7.541, 7.621, 11.937], [9.517, 4.85, 12.273], [4.386, 10.063, 12.952], [4.932, 5.23, 8.027], [3.539, 5.602, 5.806], [1.441, 9.67, 11.113], [1.66, 1.135, 13.048], [0.9, 5.006, 5.508], [4.844, 9.488, 10.371], [0.525, 9.246, 9.738], [7.705, 7.816, 10.322], [6.641, 8.925, 12.358], [4.967, 3.49, 6.113], [1.839, 7.519, 6.018], [0.652, 9.301, 13.622], [8.409, 1.913, 5.99], [7.998, 6.759, 7.865], [3.024, 1.074, 8.352], [6.17, 5.246, 23.07], [7.282, 3.496, 22.78], [3.134, 7.262, 20.976], [10.003, 10.494, 22.582], [1.588, 1.266, 18.145], [7.613, 1.747, 24.594], [3.688, 3.476, 18.176], [4.804, 1.744, 24.546], [10.002, 3.489, 22.578], [3.506, 10.493, 24.169], [1.58, 5.442, 20.959], [2.034, 10.493, 22.777], [7.284, 10.498, 22.78], [7.739, 7.668, 16.877], [0.919, 1.743, 23.059], [6.82, 1.832, 15.831], [0.92, 8.743, 23.062], [2.362, 8.744, 24.592], [2.361, 1.746, 24.585], [8.758, 3.493, 24.167], [0.92, 5.242, 23.06], [7.41, 0.771, 17.489], [7.391, 10.474, 19.406], [9.631, 7.601, 17.232], [6.171, 8.748, 23.068], [6.359, 8.746, 20.986], [10.432, 2.016, 19.326], [10.346, 10.365, 19.683], [4.754, 10.496, 22.586], [7.189, 6.868, 20.313], [7.356, 3.499, 20.155], [8.758, 10.496, 24.169], [7.615, 5.244, 24.596], [1.95, 10.013, 19.614], [10.056, 1.744, 24.538], [4.805, 5.245, 24.545], [2.033, 6.993, 22.778], [6.168, 1.747, 23.069], [6.585, 7.024, 18.396], [5.348, 0.592, 18.11], [3.507, 6.992, 24.17], [3.504, 3.493, 24.169], [8.768, 9.937, 20.716], [10.001, 6.992, 22.578], [4.804, 8.743, 24.542], [3.265, 1.298, 15.84], [2.361, 5.243, 24.591], [9.016, 4.214, 15.448], [8.474, 5.274, 19.917], [8.76, 6.994, 24.17], [7.614, 8.75, 24.596], [3.511, 0.943, 19.822], [5.346, 0.012, 20.158], [0.268, 3.769, 18.397], [4.753, 6.994, 22.585], [10.056, 5.242, 24.535], [4.753, 3.494, 22.586], [2.033, 3.495, 22.774], [10.056, 8.739, 24.538], [5.248, 4.39, 15.896], [1.395, 8.43, 20.857], [3.829, 8.959, 20.155], [6.197, 5.153, 20.955], [3.571, 1.586, 17.748], [1.186, 1.908, 20.893], [7.282, 6.997, 22.785], [8.275, 5.451, 13.761], [7.109, 3.767, 16.094], [2.034, 4.277, 15.232], [7.056, 3.325, 18.184], [6.808, 6.242, 12.484], [1.992, 9.008, 17.966], [4.231, 5.819, 17.462], [8.747, 2.119, 20.401], [4.907, 1.321, 14.274], [0.421, 2.85, 16.126], [7.457, 9.563, 16.502], [3.357, 6.546, 15.128], [0.714, 6.625, 14.651], [0.112, 6.152, 19.19], [5.993, 1.879, 20.877], [7.366, 6.36, 15.466], [1.151, 3.577, 12.374], [0.86, 8.593, 16.063], [8.858, 8.026, 20.236], [3.689, 2.897, 12.901], [6.88, 4.025, 13.933], [1.694, 6.241, 17.048], [3.801, 5.957, 19.741], [0.636, 7.171, 12.214], [4.705, 5.187, 13.546], [3.201, 3.491, 20.566]]}, "structure_after_r2SCAN": {"cell_angstrom": [10.5, 10.5, 30.0], "elements": "Si O Si Si Si O O O O Si O O Si O O O O O Si O O Si O O Si Si O Si O Si O O O O Si O O Si O Si O O O Si Si O Si Si Si O Si O O O Si O O O O O O O O Si O O O O O Si O O Hf O Hf O O O O O O Hf O O O Hf Hf O Hf O O Hf Hf Hf O O Hf O Hf O O Hf Hf Hf O Hf O O O Hf O O Hf Hf Hf O O O O O O Hf O O Hf O O O O O O O O O O Hf O O Hf Hf O O O O Ac O Ac Ac O O O Ac O O O Pm O O O O O Pm Ac Ac", "tags": "00001001110001000001110011011001110110111000011011000011100110111100100022121212221221212222211121112112212222112212212112211122222111111211111111111111111111111111", "positions_angstrom": [[8.664, 9.329, 6.398], [10.185, 8.838, 6.337], [7.684, 6.596, 6.251], [7.259, 2.282, 8.677], [4.958, 9.004, 11.932], [2.057, 10.131, 6.319], [5.978, 1.662, 7.883], [2.468, 5.944, 11.662], [4.44, 7.453, 11.951], [2.786, 2.359, 9.224], [9.453, 3.037, 5.404], [3.985, 9.291, 7.794], [4.941, 5.082, 6.424], [10.216, 0.194, 9.389], [10.035, 4.465, 7.653], [1.264, 8.725, 8.382], [8.048, 9.364, 7.918], [1.68, 3.224, 8.45], [7.469, 8.053, 8.717], [9.188, 1.378, 17.191], [3.465, 7.362, 9.516], [0.69, 10.375, 12.42], [6.226, 5.941, 5.908], [8.746, 0.332, 5.787], [5.207, 4.346, 9.334], [3.694, 6.498, 10.845], [8.416, 2.32, 7.561], [9.386, 1.154, 10.418], [4.164, 3.138, 9.443], [5.539, 1.998, 6.337], [4.389, 0.881, 6.067], [8.808, 7.5, 12.85], [10.156, 7.999, 10.21], [7.838, 1.333, 9.898], [3.386, 0.126, 7.108], [2.256, 1.902, 10.665], [0.51, 4.954, 10.093], [2.026, 5.938, 6.271], [9.735, 0.499, 11.892], [1.833, 5.882, 15.228], [6.71, 3.698, 9.312], [6.88, 1.986, 5.414], [7.811, 8.13, 5.649], [4.512, 8.522, 9.095], [0.859, 4.606, 8.567], [9.84, 2.714, 10.536], [2.241, 2.385, 12.201], [1.22, 8.806, 6.761], [10.462, 3.994, 11.292], [4.83, 5.314, 10.59], [9.922, 4.499, 6.024], [8.8, 5.603, 5.629], [1.813, 5.718, 7.872], [5.887, 7.891, 8.576], [7.48, 7.656, 11.918], [9.576, 4.98, 12.182], [4.158, 9.917, 12.929], [4.932, 5.23, 8.027], [3.539, 5.602, 5.806], [1.366, 9.609, 11.105], [1.59, 1.114, 13.01], [0.9, 5.006, 5.508], [4.794, 9.48, 10.374], [0.47, 9.248, 9.703], [7.664, 7.908, 10.32], [6.53, 8.917, 12.385], [4.967, 3.49, 6.113], [1.839, 7.519, 6.018], [0.55, 9.288, 13.585], [8.409, 1.913, 5.99], [7.998, 6.759, 7.865], [3.024, 1.074, 8.352], [5.92, 5.129, 22.73], [7.032, 3.379, 22.44], [2.911, 7.24, 20.652], [9.753, 10.377, 22.242], [1.449, 1.343, 17.88], [7.362, 1.63, 24.254], [3.68, 3.4, 17.917], [4.553, 1.627, 24.206], [9.752, 3.372, 22.238], [3.256, 10.376, 23.829], [1.262, 5.302, 20.689], [1.784, 10.376, 22.437], [7.033, 10.381, 22.44], [7.546, 7.71, 16.627], [0.668, 1.626, 22.719], [6.841, 1.764, 15.503], [0.67, 8.626, 22.722], [2.112, 8.627, 24.252], [2.111, 1.629, 24.245], [8.508, 3.376, 23.827], [0.67, 5.125, 22.72], [7.279, 0.763, 17.219], [7.211, 10.352, 19.087], [9.436, 7.648, 16.963], [5.921, 8.631, 22.728], [6.1, 8.605, 20.658], [10.23, 1.976, 18.963], [10.149, 10.295, 19.287], [4.504, 10.379, 22.246], [7.009, 6.769, 20.026], [7.163, 3.38, 19.871], [8.507, 10.379, 23.829], [7.364, 5.128, 24.256], [1.765, 10.044, 19.356], [9.806, 1.627, 24.198], [4.554, 5.128, 24.204], [1.782, 6.876, 22.438], [5.918, 1.63, 22.729], [6.401, 6.988, 18.122], [5.19, 0.509, 17.767], [3.256, 6.876, 23.83], [3.254, 3.376, 23.829], [8.628, 9.868, 20.358], [9.751, 6.875, 22.238], [4.554, 8.626, 24.202], [3.082, 1.392, 15.561], [2.111, 5.126, 24.25], [9.013, 4.244, 15.269], [8.246, 5.155, 19.599], [8.51, 6.877, 23.83], [7.364, 8.633, 24.255], [3.367, 0.902, 19.526], [5.165, -0.086, 19.807], [0.156, 3.722, 18.122], [4.503, 6.877, 22.245], [9.806, 5.125, 24.195], [4.503, 3.377, 22.246], [1.783, 3.378, 22.433], [9.806, 8.622, 24.198], [5.232, 4.236, 15.657], [1.171, 8.374, 20.534], [3.613, 8.916, 19.868], [5.947, 5.06, 20.622], [3.436, 1.537, 17.463], [0.971, 1.712, 20.571], [7.032, 6.88, 22.445], [8.287, 5.482, 13.678], [7.108, 3.679, 15.823], [1.98, 4.298, 15.141], [6.957, 3.088, 17.906], [6.808, 6.228, 12.349], [1.889, 9.198, 17.642], [4.191, 5.731, 17.182], [8.563, 2.013, 20.092], [4.881, 1.234, 14.111], [0.452, 2.668, 15.756], [7.226, 9.567, 16.189], [3.318, 6.516, 14.907], [0.646, 6.605, 14.396], [-0.076, 6.078, 18.853], [5.824, 1.747, 20.568], [7.201, 6.356, 15.27], [1.109, 3.531, 12.338], [0.713, 8.498, 15.878], [8.66, 7.947, 19.941], [3.667, 2.857, 12.751], [6.943, 3.998, 13.725], [1.58, 6.398, 16.784], [3.414, 5.927, 19.388], [0.517, 7.206, 12.113], [4.727, 5.132, 13.396], [2.903, 3.452, 20.21]]}, "notes_on_the_results": {"known_limit": "Where our DFT code holds a lanthanide's 4f shell in the core, it uses pslibrary's PAW files with an added f projector. That projector was set by agreement with VASP, so a repeat in VASP isn't wholly independent. "}, "run_times": ["melt and quench of 2 cells with the learned potential PET-MAD, 64 runs (164 atoms): 2,032 to 6,404 s each on 4 vCPUs (AMD EPYC, Intel Xeon).", "r²SCAN relaxation in our DFT code, 127 runs (164 atoms): 385 to 2,608 s each on 16 vCPUs (AMD EPYC, Intel Xeon).", "HSE06 single point in our DFT code, 4 runs (164 atoms): 927 to 1,540 s each on 16 vCPUs (AMD EPYC)."]}